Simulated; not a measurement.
{"formula": "Fe3Pd12Cu", "space_group": "P4/mmm", "property": "relaxed structure and formation energy", "method": {"name": "r²SCAN", "program": "dft", "known_error": "On magnetic metals in our tests, it missed measured formation enthalpies by 0.08 eV per atom and volumes by 2% on average. Its competing phases and elements may have used any of our builds. Put on one zero, their energies agreed within 0.13 meV per atom in nine of ten, but about one magnetic run in fifty ended in another state."}, "notes": ["A learned potential took the relaxation's first steps, and DFT finished it. No distortion of lower symmetry was looked for, except any that an order of spins or orbitals brings, so the crystal may be unstable against one.", "The hull is built from a list of measured and predicted phases of these elements, in the same method. Most of those were relaxed by a learned potential and then loosely by DFT, which in a few left the potential's cell as it was.", "In our tests the cohesive energies of 22 transition metals missed by 0.4 eV per atom on average, and a compound carries its elements' errors in proportion.", "The states at the Fermi level are averaged over about 0.1 eV.", "A label such as Fe1 counts that element's sites, in the structure's order.", "The formation energy is relative to ferromagnetic bcc Fe, fcc Pd (ferromagnetic in r²SCAN, unlike the real metal; the moments lower that metal by about 10 meV per Pd atom) and fcc Cu.", "Our list of phases has no other structure of this formula, so none was compared.", "r²SCAN puts the magnetic metals Cr, Fe and Co too low in energy beside many of their compounds, so one that has been made can seem unstable, most of all where that element is among its competing phases. In our tests, the formation energies of CoSb, Co₂P, Zr₂Co, HfCo₂, FeGe, FeSi and Cr₃Si lay about 0.1 to 0.2 eV per atom above measured ones, but those of Pt's alloys with Cr or Fe (CrPt₃, FePt, FePt₃ and Fe₃Pt) lay about as far below.", "r²SCAN can give a metal moments that are too large, or that the real one lacks, and can choose the wrong order."], "values": {"formation_energy_eV_per_atom": -0.133, "energy_above_hull_meV_per_atom": 19, "cohesive_energy_eV_per_atom": 4.33, "band_gap_eV": 0.0, "states_at_fermi_level_per_eV_per_atom": 0.7, "unenhanced_sommerfeld_coefficient_mJ_per_K2_per_mol_of_atoms": 1.66, "density_g_per_cm3": 10.92, "volume_Å3_per_atom": 14.33, "magnetic_order": "ferromagnetic", "kind_of_order_is_decided_in_this_method": true, "net_moment_μB_per_formula_unit": 14.11, "dimensions_of_bonding": 3, "is_polar": false, "nearest_neighbours_Å": {"Fe–Pd": 2.68, "Pd–Pd": 2.72, "Pd–Cu": 2.73}, "neighbours": {"Fe1 and Fe2": "12 Pd at 2.68 to 2.76 Å [cuboctahedron]", "Pd1, Pd3 and Pd4": "8 Pd at 2.72 to 2.73 Å and 4 Fe at 2.73 to 2.76 Å [cuboctahedron]", "Pd2": "4 Cu at 2.73 Å and 8 Pd at 2.74 Å [cuboctahedron]", "Pd5": "2 Fe at 2.68 Å, 8 Pd (2 at 2.72, 4 at 2.73 and 2 at 2.74 Å) and 2 Cu at 2.74 Å [cuboctahedron]", "Cu": "12 Pd (4 at 2.73 and 8 at 2.74 Å) [cuboctahedron]"}, "shortest_distances_of_other_pairs_Å": {"Fe–Cu": 3.79, "Fe–Fe": 3.86, "Cu–Cu": 3.86}, "lowest_mixture_of_other_formulas": [{"formula": "Fe2Pd7", "space_group": "Fmmm", "share_of_atoms": 0.656, "formation_energy_eV_per_atom": -0.157, "structure_is_by_analogy": true}, {"formula": "FePd6Cu2", "space_group": "Fmmm", "share_of_atoms": 0.281, "formation_energy_eV_per_atom": -0.145, "structure_is_by_analogy": true}, {"formula": "FePd5", "space_group": "Cmmm", "share_of_atoms": 0.062, "formation_energy_eV_per_atom": -0.135, "structure_is_from": "Alexandria"}], "energy_above_that_mixture_meV_per_atom": 19}, "structure": {"cell": {"a": 3.859, "c": 15.397}, "sites": [["Fe", "1a", 0, 0, 0], ["Fe", "2g", 0, 0, 0.2535], ["Pd", "1c", 0.5, 0.5, 0], ["Pd", "1d", 0.5, 0.5, 0.5], ["Pd", "2h", 0.5, 0.5, 0.2496], ["Pd", "4i", 0, 0.5, 0.125], ["Pd", "4i", 0, 0.5, 0.374], ["Cu", "1b", 0, 0, 0.5]], "relaxed_in": "r²SCAN", "before_relaxation": {"source": "a calculated one from the Alexandria database", "space_group": "P4/mmm", "cell": {"a": 3.904, "c": 15.51}, "sites": [["Fe", "1a", 0, 0, 0], ["Fe", "2g", 0, 0, 0.2534], ["Pd", "1c", 0.5, 0.5, 0], ["Pd", "1d", 0.5, 0.5, 0.5], ["Pd", "2h", 0.5, 0.5, 0.2492], ["Pd", "4i", 0, 0.5, 0.1247], ["Pd", "4i", 0, 0.5, 0.3737], ["Cu", "1b", 0, 0, 0.5]]}}, "run_times": {"relaxation_and_ground_state": ["The learned potential PET-OMat, first guess at the structure, which DFT may not use (16 atoms): 14 s on 4 vCPUs (AMD EPYC).", "r²SCAN single point, 6 runs (16 atoms): from 21 s (36 k-points, spin-polarised) to 55 s (200 k-points, spin-polarised, light settings) on 4 vCPUs (Intel Xeon), summing to 4.2 min.", "r²SCAN single point, 16 runs (spin-polarised): from 14 s (16 atoms, 256 k-points, light settings) to 2.1 min (32 atoms, 128 k-points, light settings) on 16 vCPUs, summing to 14 min.", "r²SCAN relaxation, 4 runs (spin-polarised): from 17 s (16 atoms, 196 k-points, 5 steps) to 4.4 min (32 atoms, 576 k-points, 5 steps) on 16 vCPUs, summing to 7.2 min.", "r²SCAN single point with band energies (16 atoms, 1,152 k-points, bands at 111 k-points, spin-polarised): 64 s on 16 vCPUs (AMD EPYC).", "Together these used 6.1 vCPU-hours."]}}